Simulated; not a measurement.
{"formula": "YMg", "space_group": "Pm-3m", "property": "pair of antisites", "of": {"defect": "Mg and Y on each other's sites", "charge": 0}, "method": {"name": "r²SCAN supercell, relaxed in a fixed cell", "program": "dft", "known_error": "It wasn't checked against measurement; in our tests larger cells changed it by up to 0.52 eV, and may change it by more where the two atoms aren't neighbours or leave their sites."}, "notes": ["Two nearby atoms of unlike elements, from among Mg and Y, were exchanged in a supercell of 54 atoms that repeats every 11.4 Å, and all atoms were relaxed in the fixed cell."], "structure": {"cell": {"a": 3.815}, "sites": [["Y", "1a", 0, 0, 0], ["Mg", "1b", 0.5, 0.5, 0.5]], "relaxed_in": "r²SCAN", "starting_structure": "a measured one from the Crystallography Open Database"}, "values": {"energy_to_exchange_two_nearby_atoms_eV": 1.06}, "ground_state": {"method": "r²SCAN", "program": "dft", "energy_above_hull_meV_per_atom": 0, "magnetic_order": "none"}, "notes_on_the_results": {"notes": ["The pair is Mg–Y (3.30 Å), whose exchange takes 1.06 eV.", "The mean distance to the atoms that were nearest to each site goes from 3.30 to 3.40 Å with Y on Mg's site (1 Mg and 7 Y, which end at 3.29 to 3.59 Å) and from 3.30 to 3.22 Å with Mg on Y's site (1 Y and 7 Mg, which end at 3.06 to 3.29 Å).", "A learned potential (PET-OMat) gave DFT its first guess, and found no other low minimum by pushing the atoms around this pair, leaving aside any in which it goes back."]}, "run_times": {"this_property": ["The learned potential PET-OMat, relaxations of a supercell with an antisite pair (54 atoms, 1 defect position): 25 s on 16 vCPUs (AMD EPYC).", "r²SCAN relaxation in a fixed cell, 2 runs (54 atoms, 3×3×3 k-mesh): 38 s (3 steps) and 39 s (4 steps) on 16 vCPUs (AMD EPYC).", "r²SCAN single point, 2 runs (2 atoms): 5 s (9×9×9 k-mesh) and 6 s (15×15×15 k-mesh) on 4 vCPUs (AMD EPYC).", "r²SCAN single point (54 atoms, 5×5×5 k-mesh): 64 s on 16 vCPUs (AMD EPYC).", "Together these used 45 vCPU-minutes.", "Its runs, timed or not, include those on the perfect crystal."]}}